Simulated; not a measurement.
{"formula": "CuGaTiTe3", "space_group": "P2_1/m", "property": "electric field gradients and quadrupole couplings", "method": {"name": "r²SCAN+rVV10", "program": "dft", "known_error": "In our tests on 74 crystals, 83 quadrupole couplings of various elements lay typically 10% from the measured ones, and within 25% four times in five, though small ones can be far off."}, "notes": ["The gradients are for atoms at rest. Vzz is the tensor's principal value of largest size. A coupling is the size of eQVzz/h, for the isotope's tabulated quadrupole moment Q (Stone, IAEA, INDC(NDS)-0833, 2021). A site's number counts its element's sites in the structure's order.", "Spin–orbit coupling is left out, which can move the gradients at and beside Te. In our tests it moved some heavy elements' by next to nothing, and Bi's in Bi₂Se₃ by over half.", "The remaining notes are on the crystal's structure and ground state.", "r²SCAN+rVV10 puts Cu's and Ag's filled d levels too high, so such a compound's gap is typically 0.6 to 1.1 eV too narrow, and can close."], "caution": "Some of these results are doubtful; see the notes after them.", "structure": {"cell": {"a": 8.272, "b": 3.919, "c": 9.573, "beta": 107.98}, "sites": [["Cu", "2e", 0.0793, 0.25, 0.0908], ["Ga", "2e", 0.2401, 0.25, 0.7546], ["Ti", "2e", 0.7036, 0.25, 0.6802], ["Te", "2e", 0.0781, 0.25, 0.3585], ["Te", "2e", 0.5552, 0.25, 0.3656], ["Te", "2e", 0.7428, 0.25, 0.9696]], "relaxed_in": "r²SCAN+rVV10", "starting_structure": "a calculated one from the Alexandria database"}, "values": {"sites": {"Cu": {"Vzz_1e21_V_per_m2": 1.25, "asymmetry": 0.57, "Vzz_axis": "towards a neighbouring Te", "isotope": "63Cu", "quadrupole_coupling_size_MHz": 6.64, "highest_NQR_line_MHz": 3.5}, "Ga": {"Vzz_1e21_V_per_m2": 3.54, "asymmetry": 0.73, "isotope": "69Ga", "quadrupole_coupling_size_MHz": 14.6, "highest_NQR_line_MHz": 7.94}, "Ti": {"Vzz_1e21_V_per_m2": -1.91, "asymmetry": 0.22, "isotope": "49Ti", "quadrupole_coupling_size_MHz": 11.4, "highest_NQR_line_MHz": 2.43}, "Te1": {"Vzz_1e21_V_per_m2": 9.63, "asymmetry": 0.02}, "Te2": {"Vzz_1e21_V_per_m2": -8.1, "asymmetry": 0.69}, "Te3": {"Vzz_1e21_V_per_m2": -12.5, "asymmetry": 0.58}}}, "ground_state": {"method": "r²SCAN+rVV10", "program": "dft", "energy_above_hull_meV_per_atom": 127, "magnetic_order": "none"}, "notes_on_the_results": {"notes": ["By Löwdin's projections, Cu's d orbitals hold 9.78 electrons, and dxy + dx²−y² − (dxz + dyz)/2 − dz² is +0.03, with z along the axis of Vzz. These counts move charge from anions to cations, so they compare only between sites with like neighbours, and to about 0.03 electron. A positive imbalance makes Vzz more positive, but uneven p orbitals, which aren't counted, often outweigh it.", "At Ga, Ti, Te1, Te2 and Te3, a coarser mesh of k-points may change the gradient by up to a quarter, or by 0.04 × 10²¹ V/m² where it is small."]}, "run_times": {"this_property": ["r²SCAN+rVV10 single point with electric field gradients, 2 runs (12 atoms): 17 s (320 k-points) and 45 s (660 k-points) on 16 vCPUs (AMD EPYC).", "r²SCAN+rVV10 single point (12 atoms, 320 k-points): 33 s on 16 vCPUs (AMD EPYC).", "Together these used 25 vCPU-minutes."]}}